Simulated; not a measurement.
{"property": "migration barrier of a dopant or an impurity", "host": "AlN", "host_structure": "wurtzite", "guest": "W", "defect": "interstitial W", "charge": 2, "unpaired_electrons": 2, "choice_of_charge": "A rough first look in r²SCAN tried the charges +6, +5, +4, +3 and +2. This one was taken as the lowest of those over part of the gap. It needn't be the stable one at a given Fermi level.", "definition": "The highest point of the lowest path that was found on which the guest can travel without end in at least one direction, counted from the defect's lowest form (a form is a relaxed local minimum), at a fixed charge and spin. As for diffusion in equilibrium, the path needn't pass through that form, though a guest that starts there has to get out of it first. The guest may take a host atom's site while that atom stays beside it (within 3.3 Å for the lowest form, unless the path has a lower one, and about 4.7 Å on the way, or 0.3 Å more in the larger cell). It leaves out the energy to form the defect, and any trapping at others.", "method": "Plane-wave PAW DFT in our DFT code, on the host's r²SCAN lattice, with the supercell fixed and all atoms free. Forms were relaxed from many starts and joined by climbing-image elastic bands, in r²SCAN at 420 eV, in 96 sites with one mean-value k-point. The search then went on from its low forms and hops in 300 sites with the Γ point. In all it took 288 relaxations and 279 bands in r²SCAN. r²SCAN's barrier is from single points on the deciding structures, at 520 eV with one mean-value k-point. HSE06's adds to each of those the change from r²SCAN to HSE06 in the 96-site cell, where both relaxed the forms and the bands. HSE06 had no search of its own. The number of unpaired electrons was held, and a path on which it changes could be lower. A charged cell has a uniform background, and no correction, which would nearly cancel in a barrier. There is no zero-point, thermal, spin–orbit or added dispersion term.", "known_errors": "Against measured barriers of interstitials, r²SCAN missed 13 in covalent semiconductors, mostly silicon, by 0.11 eV on average (at worst 0.75 too low); 5 of H, Li and He in TiO₂, SnO₂ and In₂O₃ by 0.42 eV on average (at worst 1.15 too low); and 10 loosely measured ones, most in nitrides, by 0.43 eV on average (at worst 1.15 too low). HSE06 did about as well. None was of a halogen or in HfO₂, ZrO₂ or Al₂O₃, and a measured barrier can include trapping or be along a harder direction. The search can miss a lower form or path. A second one, with other random starts and twice the effort, moved 3 of 97 barriers by over 0.1 eV. VASP, on the same structures, came within 0.02 eV of 18 r²SCAN barriers of closed-shell defects in hosts with a gap, on average, and 0.11 at worst.", "migration_barrier_eV": {"r2SCAN": 1.86, "HSE06": 2.04}, "r2SCAN_barrier_is_for_travel": "within the (0 0 1) plane", "directions": {"about": "These are r²SCAN's as relaxed, and those by extent count from form A. Directions and planes are in the conventional cell, and stand for their equivalents, which together may span more dimensions than one path does. All but the lowest had a lighter search, and so are upper bounds.", "r2SCAN_barriers_by_extent_of_travel_eV": {"within the (0 0 1) plane": 1.85, "in all three dimensions": 2.18}}, "path": {"about": "Structures and energies here are r²SCAN's as relaxed, before the final single points, and energies count from form A. A letter stands for all of a form's copies by symmetry, and a hop may be taken either way. Up to five of the lowest forms are listed, with those on the path. Other atoms than those named may lie well off their sites.", "forms": {"A": {"r2SCAN_energy_eV": 0.0, "is": "W between the sites. Nearest to the guest are 6 N at 2.06 to 2.37 Å and 3 Al at 2.36 to 2.37 Å."}, "B": {"r2SCAN_energy_eV": 0.23, "is": "W between the sites. Nearest to the guest are 6 N at 2.11 to 2.35 Å and 4 Al at 2.38 to 2.60 Å."}, "C": {"r2SCAN_energy_eV": 0.75, "is": "W 0.6 Å from a site of Al, with a displaced Al atom 2.4 Å from it. Nearest to the guest are 3 N at 1.98 Å, 1 Al at 2.40 Å and 1 N at 2.47 Å."}, "D": {"r2SCAN_energy_eV": 0.82, "is": "W 0.5 Å from a site of Al, with a displaced Al atom 2.4 Å from it. Nearest to the guest are 3 N at 2.04 to 2.06 Å, 1 Al at 2.39 Å and 2 N at 2.45 to 2.49 Å."}, "E": {"r2SCAN_energy_eV": 1.18, "is": "W between the sites. Nearest to the guest are 1 N at 1.79 Å."}}, "hops": [{"hop": 1, "between": ["A", "E"], "largest_moves": "W by 1.5 Å and Al by 1.0 Å", "r2SCAN_energies_along_it_eV": [0.0, 1.19, 1.85, 1.46, 1.18], "is_the_highest": true, "its_moments_or_occupations_change_on_the_way": true}, {"hop": 2, "between": ["A", "A"], "largest_moves": "Al by 0.7 Å and Al by 0.7 Å", "r2SCAN_energies_along_it_eV": [0.0, 0.21, 0.24, 0.2, 0.0]}], "a_sequence_of_hops_that_repeats": [1, 1, 2], "at_the_highest_saddle": "Nearest to the guest are 1 N at 1.79 Å and 2 N at 2.14 to 2.22 Å."}, "other_spins_with_energies_over_this_lowest_form": [{"unpaired_electrons": 0, "is_a_closed_shell": true, "lowest_form_eV": {"r2SCAN": 0.03, "HSE06": 0.04}, "top_of_its_path_eV": {"r2SCAN": 2.2, "HSE06": 2.29}}], "r2SCAN_as_relaxed_by_sites_in_the_supercell_eV": {"96": 1.93, "300": 1.85, "96, for the larger cell's form and saddle": 1.93}, "structures": {"about": "The cells are the host's r²SCAN ones. The atoms are those within 4.5 Å of the guest, in Å from it, as r²SCAN relaxed them. The saddle needn't lie beside the lowest form.", "space_group": "P6_3mc (186)", "conventional_cell_ang": [[3.107, 0.0, 0.0], [-1.553, 2.69, 0.0], [0.0, 0.0, 4.978]], "supercell_ang": [[0.0, 0.0, 14.935], [15.533, 0.0, 0.0], [-7.767, 13.452, 0.0]], "lowest_form": ["W 0.00 0.00 0.00", "N -1.31 -0.76 1.40", "N 0.16 1.93 1.08", "N 1.75 -0.83 1.08", "N -1.35 1.11 -1.44", "N 0.29 -1.72 -1.44", "Al -1.46 -0.84 -1.65", "N 1.69 0.98 -1.35", "Al 0.19 2.18 -0.92", "Al 1.98 -0.93 -0.92", "Al -1.45 1.08 1.87", "Al 0.21 -1.80 1.87", "Al 1.77 1.02 1.74", "Al -2.93 1.94 -0.77", "Al 0.21 -3.51 -0.77", "N -2.93 1.93 1.13", "N 0.21 -3.50 1.13", "Al -2.91 -1.68 1.74", "N -3.01 -1.74 -1.50", "Al -1.36 1.14 -3.37", "Al 0.31 -1.74 -3.37", "Al 1.76 1.02 -3.30", "Al 3.31 1.91 -0.77", "N 3.30 1.90 1.12", "N -1.36 -0.79 -3.68", "N -1.36 1.05 3.71", "N 0.23 -1.70 3.71", "Al 0.19 3.73 1.71", "Al 3.33 -1.70 1.71", "N 3.46 -1.76 -1.44", "N 0.21 3.87 -1.44", "N 1.74 1.00 3.62", "N 0.23 1.95 -3.87", "N 1.80 -0.78 -3.87", "Al -1.36 -0.78 4.22"], "highest_saddle": ["W 0.00 0.00 0.00", "N 0.91 1.21 0.96", "N -1.15 0.02 -1.80", "N -1.20 -1.75 0.64", "Al -1.66 -0.03 1.62", "Al 0.57 1.08 -2.10", "Al -1.24 -1.89 -1.34", "N 1.96 -1.63 0.72", "Al 2.27 0.09 1.48", "Al 2.01 -1.67 -1.24", "N 2.13 0.07 -1.97", "Al 0.42 -2.61 1.33", "Al -2.73 1.00 -1.15", "N -2.88 1.02 0.75", "N 0.43 -2.59 -1.79", "Al 0.49 2.93 1.38", "N 0.45 2.89 -1.91", "N -1.20 0.09 3.36", "N 3.65 1.01 0.70", "N 2.03 0.09 3.32", "N -1.11 3.66 0.72", "Al 3.58 1.01 -1.20", "Al -1.21 0.04 -3.76", "Al 0.43 1.00 3.80", "Al -1.11 3.67 -1.19", "Al -2.75 -2.66 1.29", "Al -2.70 2.81 1.33", "N 0.41 -2.57 3.22", "N -2.67 2.77 -1.77", "N 0.44 1.00 -4.11", "N -2.78 -2.67 -1.83", "N 2.02 3.75 0.70", "N 0.42 2.82 3.26", "Al 2.00 3.71 -1.20", "Al 2.14 0.03 -3.84", "Al -1.14 -1.73 3.88", "N 0.42 -4.37 0.71"]}, "warnings_in_any_run_including_those_set_aside": {"cutoff_below_recommended": "The cutoff of 420 eV is below the recommended 500 eV.", "changed_orbitals": "An atom's p, d or f electrons moved to other orbitals or atoms between two SCF runs.", "changed_spin": "The magnetic moment of an atom or the cell changed by 0.6 Bohr magnetons between two SCF runs.", "neb_electronic_states": "The barrier may be based on energies from two different electronic states.", "neb_end_point": "The first end point is at least 0.770 eV higher than another geometry on the same side of the energy maximum, so the barrier from this end point is underestimated.", "band_order_not_read": "Two electronic states cross at the path's highest point.", "barrier_in_doubt": "The path is highest at an end point, so it has no barrier, to the accuracy of force_tolerance.", "excitonic_instability": "This calculation may have missed a lower-energy state that has a band gap or unpaired electrons.", "lost_moment": "An atom or the cell lost its initial magnetic moment."}, "run_times": ["a first look at one charge, with several r²SCAN relaxations side by side, in our DFT code (97 atoms): 205 s on 16 vCPUs (AMD EPYC).", "a stretch of the search, which is many r²SCAN relaxations and elastic bands, in our DFT code, 9 runs (97 to 301 atoms): 214 to 7,078 s each on 16 vCPUs (AMD EPYC).", "r²SCAN single point, in our DFT code, 7 runs (97 atoms): 10 to 21 s each on 16 vCPUs (AMD EPYC, Intel Xeon).", "r²SCAN single point, at the higher cutoff and on the finer mesh, in our DFT code, 9 runs (301 atoms): 49 to 162 s each on 16 vCPUs (AMD EPYC).", "relaxations in r²SCAN and then in HSE06, in our DFT code, 3 runs (97 atoms): 63 to 144 s each on 16 vCPUs (AMD EPYC).", "elastic bands in r²SCAN and then in HSE06, with their ends' relaxations, in our DFT code, 6 runs (97 atoms): 356 to 1,256 s each on 16 vCPUs (AMD EPYC).", "HSE06 single point, in our DFT code, 2 runs (97 atoms): 38 to 70 s each on 16 vCPUs (AMD EPYC).", "r²SCAN single points that test a closed shell against spin-polarised states, in our DFT code (301 atoms): 247 s on 16 vCPUs (AMD EPYC).", "r²SCAN and HSE06 single points that test a closed shell against spin-polarised states, in our DFT code, 2 runs (97 atoms): 349 to 362 s each on 16 vCPUs (AMD EPYC)."]}